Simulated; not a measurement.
{"formula": "NiPd8Ga2", "space_group": "C2/m", "property": "Bader charges", "method": {"name": "r²SCAN, with Bader's analysis of the density", "program": "our DFT code", "known_error": "In our tests on over 100 crystals, our DFT code's and VASP's mean charges of an element differed by 0.01 e in the median, and by about 0.3 e at most, in perchlorates, where our DFT code's match a calculation with all the electrons."}, "notes": ["Sites are numbered by element in the order of the structure's list, and are given only where an element's atoms differ by 0.05 e or more.", "A Bader charge is not an oxidation state: in a salt it's usually smaller, and in an alloy it also counts how the atoms share the space.", "Our own script averages the atoms' charges, and gives any maximum of the density on a bond between two like atoms of a non-metal or metalloid to those atoms.", "Electrons between the atoms, as in an electride, count as an atom's unless the density has a maximum there.", "The remaining notes are on the crystal's structure and ground state.", "r²SCAN can give a metal moments that are too large, or that the real one lacks, and can choose the wrong order."], "values": {"mean_charges_e": {"Ni": 0.37, "Pd": -0.23, "Ga": 0.72}, "charges_of_unlike_sites_e": {"Pd1": -0.24, "Pd2": -0.22, "Pd3": -0.26, "Pd4": -0.18}, "mean_basin_volumes_Å3": {"Ni": 11.7, "Pd": 15.7, "Ga": 11.1}}, "structure": {"cell": {"a": 13.53, "b": 4.039, "c": 6.181, "beta": 109.3}, "sites": [["Ni", "2a", 0, 0, 0], ["Pd", "4i", 0.1029, 0, 0.4629], ["Pd", "4i", 0.1744, 0, 0.9293], ["Pd", "4i", 0.3472, 0, 0.7854], ["Pd", "4i", 0.4603, 0, 0.264], ["Ga", "4i", 0.2842, 0, 0.3409]], "relaxed_in": "r²SCAN", "starting_structure": "a calculated one from the Alexandria database"}, "ground_state": {"method": "r²SCAN", "program": "our DFT code", "energy_above_hull_meV_per_atom": 48, "magnetic_order": "ferromagnetic"}, "run_times": {"this_property": ["Our DFT code, r²SCAN single point with Bader charges (11 atoms, 576 k-points, spin-polarised): 42 s on 16 vCPUs (Intel Xeon)."]}}